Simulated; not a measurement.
{"formula": "PdPt4Ag", "space_group": "P4/mmm", "property": "magnetic ordering temperature, exchange couplings and magnons", "method": {"name": "r²SCAN linear response, with a classical Monte Carlo", "program": "The DFT code and UppASD 6.0.2"}, "notes": ["The spins are turned slightly, with all the electrons free to relax, and the energy is mapped on E = −Σ J e·e over pairs of unit vectors, so a positive J favours parallel spins.", "The Curie–Weiss temperature is much rougher than an ordering temperature, and can have the wrong sign where couplings compete.", "A coupling's neighbours are the number of such pairs that an atom of its first site has, on average.", "An element's sites are numbered as they come in the structure.", "The values leave out spin–orbit coupling."], "caution": "Some of these results are doubtful; see the notes after them.", "structure": {"cell": {"a": 2.774, "c": 12.088}, "sites": [["Pd", "1a", 0, 0, 0], ["Pt", "2g", 0, 0, 0.3249], ["Pt", "2h", 0.5, 0.5, 0.1615], ["Ag", "1d", 0.5, 0.5, 0.5]], "relaxed_in": "r²SCAN", "starting_structure": "a calculated one from the Alexandria database"}, "values": {"curie_temperature_K": 102, "mean_field_temperature_K": 134, "curie_weiss_temperature_K": 130, "model_keeps_the_order": true, "magnon_bandwidth_meV": 348, "mean_spins_with_what_they_induce_μB": {"Pd": 0.29, "Pt2": 0.35}, "chief_couplings": [{"pair": "Pd–Pt2", "distance_Å": 2.77, "neighbours": 8, "J_meV": 3.99}, {"pair": "Pd–Pt2", "distance_Å": 4.8, "neighbours": 16, "J_meV": 0.46}, {"pair": "Pd–Pt2", "distance_Å": 6.2, "neighbours": 8, "J_meV": -0.4}, {"pair": "Pd–Pd", "distance_Å": 2.77, "neighbours": 4, "J_meV": 0.43}, {"pair": "Pd–Pd", "distance_Å": 3.92, "neighbours": 4, "J_meV": -0.44}, {"pair": "Pd–Pd", "distance_Å": 5.55, "neighbours": 4, "J_meV": 0.69}, {"pair": "Pt2–Pt2", "distance_Å": 2.77, "neighbours": 4, "J_meV": 2.77}, {"pair": "Pt2–Pt2", "distance_Å": 3.91, "neighbours": 1, "J_meV": 0.47}, {"pair": "Pt2–Pt2", "distance_Å": 3.92, "neighbours": 4, "J_meV": 0.37}, {"pair": "Pt2–Pt2", "distance_Å": 5.54, "neighbours": 4, "J_meV": 0.63}, {"pair": "Pt2–Pt2", "distance_Å": 5.54, "neighbours": 4, "J_meV": 0.04}, {"pair": "Pt2–Pt2", "distance_Å": 10.27, "neighbours": 8, "J_meV": 0.07}]}, "ground_state": {"method": "r²SCAN", "program": "dft", "energy_above_hull_meV_per_atom": 43, "magnetic_order": "ferromagnetic", "kind_of_order_is_decided_in_this_method": false}, "notes_on_the_results": {"notes": ["No d or f shell in it has a moment of over 0.25 μB, so the model takes the atoms with the largest moments for its spins. Such moments needn't act as rigid spins, so its temperatures may be far off.", "In this calculation it is a metal. The moment on Pt1 (0.12 μB) counts as induced, and not as a spin. Induced moments are by Hirshfeld's partitioning.", "All of one atom's couplings add up to: Pd +37.8, Pt2 +32.7 meV. The model fades them out between 12 and 24 Å, and each sum is of the faded ones, though the chief couplings are given whole.", "In the model this order is stable against every small turn, so no spiral, canting or other order lies lower.", "Moments this small change their size as they turn, which the model leaves out, so the temperatures may be wrong by a factor of two or more.", "The magnons are from linear spin-wave theory without anisotropy, and the stiffness D of ħω = Dq² is 466 meV Å². That is an exchange stiffness A of 2.0 pJ/m. But the long waves depend too much on distant couplings for that to be given as a value. The higher magnons would be broadened by the electrons' spin flips. The model holds these small moments at a fixed size, so its magnons may be far off.", "The response is on a k-mesh of 972 points, with a smearing of 0.1 eV.", "A metal's distant couplings converge slowly. In our test on 142 metals of up to 16 atoms, by the force theorem, a k-mesh 1.5 times as fine, with the couplings faded out by 36 Å, changed the mean-field temperature by a median 1%. It changed those stiffnesses and magnon speeds that we would give as values by a median 3%, and one in ten by over 14%, and it reversed the order's stability against small turns in 9 of the metals.", "The remaining notes are on the crystal's structure and ground state.", "The magnetic order is undecided, since the lowest states are too close to rank with confidence. DFT often gives a metal weak moments that the real one lacks, so this one's may not be real."]}, "run_times": {"this_property": ["r²SCAN single point (6 atoms, 196 k-points, spin-polarised, light settings): 13 s on 4 vCPUs (AMD EPYC).", "r²SCAN single point with exchange couplings (6 atoms, 972 k-points, spin-polarised): 8.9 min on 8 vCPUs (Intel Xeon).", "UppASD, classical Heisenberg Monte Carlo temperature scan with the model's ground state and spin waves (3 spins and 2,759 couplings per cell, supercells of some thousands of spins): 6.2 min on 4 vCPUs (AMD EPYC).", "Together these used 97 vCPU-minutes."]}}